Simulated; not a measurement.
{"formula": "AgCu2NbSe4", "space_group": "P-42m", "property": "point defect", "of": {"defect": "Gd on Ag's site"}, "method": {"name": "DD-RSH-CAM supercell at one k-point, with the atoms held where r²SCAN+rVV10 left them after a search in PBEsol, and corrected for its size, with the 4f electrons of Gd held in the core, as many as Gd³⁺ has", "program": "VASP 6.6.1, with our DFT code for the band gap and the permittivities, and pydefect 0.10.1 for the correction", "known_error": "This sort of defect wasn't checked systematically, but donors' levels deeper than 0.1 eV were 0.4 eV from measured ones on average, and anion vacancies' 0.2 eV; any level at which the 4f shell of Gd gains or loses an electron is missing, and so is any charge that needs one."}, "notes": ["Charges from +2 to −2 were calculated, in a supercell of 48 atoms whose images lie 10.0 Å apart. There, at one mean-value k-point, away from Γ, VASP relaxed 22 defect structures with PBEsol, and then, with r²SCAN+rVV10, the best at each charge that the defect held. A relaxation stops, often at its first step in the second functional, once it is predicted to gain under 4 meV more in the first or 8 meV in the second, and that gain is counted. One that runs out of steps may have up to 50 meV left. The size correction (after Kumagai and Oba) uses a static permittivity of 6.4 to 7.2 by axis.", "The 4f electrons of Gd are held in the core, so any band edge, level or trapping that they would bring is left out.", "The remaining notes are on the crystal's structure and ground state.", "r²SCAN+rVV10 puts Cu's and Ag's filled d levels too high, so such a compound's gap is typically 0.6 to 1.1 eV too narrow, and can close."], "caution": "Some of these results are doubtful; see the notes after them.", "values": {"host_band_gap_eV": 2.47, "stable_charges": [2, 1, 0, -1], "transition_levels": [{"charges": "+2/+1", "above_valence_band_eV": 0.87, "below_conduction_band_eV": 1.59}, {"charges": "+1/0", "above_valence_band_eV": 1.46, "below_conduction_band_eV": 1.0}, {"charges": "0/-1", "above_valence_band_eV": 2.31, "below_conduction_band_eV": 0.16}]}, "structure": {"cell": {"a": 5.649, "c": 6.034}, "sites": [["Ag", "1a", 0, 0, 0], ["Cu", "2f", 0.5, 0, 0.5], ["Nb", "1c", 0, 0, 0.5], ["Se", "4n", 0.2566, 0.2566, 0.274]], "relaxed_in": "r²SCAN+rVV10", "starting_structure": "a calculated one, made by putting other elements into a structure from the Materials Project or the Crystallography Open Database and relaxing it with the learned potential PET-OMat"}, "ground_state": {"method": "r²SCAN+rVV10", "program": "our DFT code", "energy_above_hull_meV_per_atom": 0, "magnetic_order": "none"}, "notes_on_the_results": {"notes": ["VASP then ran DD-RSH-CAM on five of the defect's structures and on the perfect cell, with the atoms held. Those are the states that were stable in r²SCAN or might become so, and the hybrid hasn't tested any other charge. The valence-band top is the perfect cell's highest level, moved by r²SCAN's step from its k-point to the true top, and the gap of 2.5 eV is DD-RSH-CAM's by our DFT code. DD-RSH-CAM's share of exact exchange falls from 100% at short range to 15% at long range, which is the inverse of the crystal's electronic permittivity, and is half way between at 0.4 Å. Where a band edge is made of d levels whose shell isn't full, DD-RSH-CAM's gap can be far too wide: by 1 to 3 eV in the monoxides from MnO to NiO (Liu et al., 2020, J. Phys.: Condens. Matter 32, 015502). In our tests it is 0.7 eV too wide in TiO₂, whose shell is empty, and in LiCoO₂, whose cobalt has no moment, it is 6.5 eV where HSE06 gives 4.2. In our tests DD-RSH-CAM gives Cu₂O its measured gap, but makes those of CuCl, CuBr and CuI 0.5 to 0.8 eV too wide.", "As the Fermi level rises through the gap, the defect's charge goes from +2 to +1, then 0, then −1. (+2/+1) lies 0.87 eV above the valence-band top and 1.59 eV below the conduction-band bottom. (+1/0) lies 1.46 eV above the valence-band top and 1.00 eV below the conduction-band bottom. (0/−1) lies 2.31 eV above the valence-band top and 0.16 eV below the conduction-band bottom.", "Counting from the valence-band top, the study from r²SCAN+rVV10's energies, in HSE06's gap of 2.0 eV, has (+2/+1) at 0.68 eV; (+1/0) at 1.32 eV; (0/−1) at 1.87 eV. That puts (+2/+1) 1.34 eV, (+1/0) 0.70 eV and (0/−1) 0.15 eV below HSE06's conduction-band bottom.", "At a charge of +2, it has 5 Se at 2.70 to 2.94 Å, 2 Cu at 3.10 Å and 1 Nb at 3.24 Å, where Ag had 4 Se at 2.63 Å and 2 Nb at 3.02 Å (of which 1 Nb is now 4.23 Å away and 1 Se is now 4.41 Å away), and lies 2.2 Å off the site. At a charge of +1, with one unpaired electron and 62% of the atoms' spin on one Nb, it has 5 Se at 2.75 to 3.03 Å, 1 Nb at 3.08 Å and 2 Cu at 3.12 Å, where Ag had 4 Se at 2.63 Å and 2 Nb at 3.02 Å (of which 1 Nb is now 4.18 Å away and 1 Se is now 4.26 Å away), and lies 2.0 Å off the site. At a charge of 0, with two unpaired electrons and 94% of the atoms' spin on two Nb and one Gd, it has 4 Se at 2.75 Å and 2 Nb at 3.17 Å, where Ag had 4 Se at 2.63 Å and 2 Nb at 3.02 Å. At a charge of −1, with one unpaired electron and 90% of the atoms' spin on two Nb, it has 4 Se at 2.76 Å and 2 Nb at 3.12 Å, where Ag had 4 Se at 2.63 Å and 2 Nb at 3.02 Å.", "Each charge's spin was chosen at a k-point that splits degenerate levels, and in PBEsol unless another came close there, so a higher one may be the true one. At a charge of +2 and +1 it has moved so far that it is really an interstitial beside a vacancy. Only the nearest neighbours are listed, so longer bonds may be left out.", "In r²SCAN another spin lay about as low at a charge of 0. The hybrid wasn't run with that spin, so such a charge may be more stable than it seems here."]}, "run_times": {"this_property": ["Our DFT code, r²SCAN DFPT permittivity and Born charges with their ground state (8 atoms, 5×5×5 k-mesh, further k-points of its own for the field's response): 19 s on 16 vCPUs (AMD EPYC).", "Our DFT code, RPA@r²SCAN dielectric matrix at one q-point with its ground state (8 atoms, 2 k-points, 803 empty bands, 150 eV screening cutoff): 17 s on 16 vCPUs (Intel Xeon).", "Our DFT code, DD-RSH-CAM single point (8 atoms, 5×5×5 k-mesh): 1.7 min on 16 vCPUs (Intel Xeon).", "Our DFT code, DD-RSH-CAM's screened stand-in single point with band energies (8 atoms, 5×5×5 k-mesh, bands at 8 k-points): 5.2 min on 16 vCPUs (Intel Xeon).", "Our DFT code, r²SCAN single point, 2 runs (8 atoms): 7 s (48 k-points) and 19 s (192 k-points) on 4 vCPUs (AMD EPYC).", "Our DFT code, r²SCAN single point with band energies, 2 runs (8 atoms, 48 k-points): 14 s (bands at 20 k-points) and 38 s (bands at 41 k-points) on 4 vCPUs.", "Our DFT code, HSE06 single point with band energies (8 atoms, 5×5×5 k-mesh, bands at 7 k-points): 2.3 min on 16 vCPUs (Intel Xeon).", "Our DFT code, r²SCAN single point with band energies (8 atoms, 5×5×5 k-mesh, bands at 4 k-points): 8 s on 4 vCPUs (AMD EPYC).", "Our DFT code, r²SCAN DFPT Γ-point phonons, permittivity and Born charges with their ground state (8 atoms, 5×5×5 k-mesh, further k-points of its own for the field's response): 36 s on 16 vCPUs (Intel Xeon).", "pydefect, finite-size charge corrections, 24 runs: 2 to 3 s each on 4 vCPUs (AMD EPYC), summing to 54 s.", "Its runs, timed or not, include those on the perfect crystal, and the semilocal search for the defect's structures."]}}